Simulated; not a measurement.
{"material": "amorphous Sc₀.₆Zr₀.₄O₁.₇ on Si", "family": "amorphous insulators on silicon, germanium and other cubic channels", "design": {"channel": "Si", "host": "Sc", "guest": "Zr", "share": 0.4, "nitrogen": 0}, "what": "one cell of amorphous Sc₀.₆Zr₀.₄O₁.₇", "formula": "Sc24Zr16O68", "method": "Quenched from the melt with the learned potential PET-MAD, which also gave the vibrations, and relaxed with its cell in r²SCAN (our DFT code). The gap with vibrations is from one snapshot, so its difference from the gap at rest is noisy. A gap is at Γ. It passes over one filled level for every 20 anions, and up to as many empty ones that are spread over fewer than ten atoms. The optical permittivity is from r²SCAN in VASP.", "check_against_measurements": {"summary": "This method failed its check, against internal photoemission from one group on 12 channels and photoemission from seven groups on silicon. Between channels, a change in the insulator's conduction edge over the channel's valence edge was 0.68 eV off (root mean square), where 0.5 was allowed and predicting no change gives 0.70. A change of insulator was 0.69 eV off for electrons, against 0.64, and 0.87 for holes, against 0.92. Without silica, both were about twice as far off as predicting no change. Against internal photoemission, the conduction edges of insulators other than silica lay 0.5 eV too low on silicon, on average, and 0.5 eV too high on germanium. Barriers for holes were 0.7 eV too high on average, and Al₂O₃'s and HfO₂'s on silicon 0.9 to 2.3 eV too high. Nine of the alloy channels weren't compared, SiGe among them. The channel's gap, which the barrier for electrons subtracts, is unchecked, as are the density, the permittivity and the bonds.", "properties": {}}, "caveats": ["By our own rule, a cell is partly crystallised if its cations' strongest Bragg peak is over half a perfect crystal's. Glassy ones have 0.15 to 0.4 of it, and some lie between.", "The hybrid's gaps of these glasses can miss those of real films by about 2 eV either way. Silica's is 9.9 eV against a measured 8.9 (Afanas'ev and Stesmans, 2000)."], "quench_ps": 13.8, "partly_crystallised": false, "density_g_cm3": 4.401, "optical_permittivity_zz": 4.314, "gap_ev": {"r2scan": 4.311, "hse06": 5.419, "dielectric_dependent_pbe0": 6.01, "dielectric_dependent_pbe0_with_vibrations": 5.624}, "cations": {"Sc": {"anions_around": 6.042, "median_bond_angstrom": 2.113}, "Zr": {"anions_around": 6.562, "median_bond_angstrom": 2.129}}, "largest_force_left_ev_angstrom": 0.038, "structure_from_learned_potential": {"lattice_angstrom": [[11.11, 0.0, 0.0], [0.0, 11.11, 0.0], [0.0, 0.0, 11.11]], "sites_fractional": [["O", 0.9265, 0.3103, 0.2644], ["Sc", 0.787, 0.0275, 0.1083], ["O", 0.3198, 0.2665, 0.5937], ["O", 0.8447, 0.1664, 0.013], ["Sc", 0.8771, 0.5506, 0.0475], ["Sc", 0.4165, 0.3918, 0.9232], ["O", 0.5775, 0.6934, 0.8915], ["O", 0.4533, 0.0995, 0.3703], ["Sc", 0.6719, 0.0674, 0.7128], ["O", 0.7385, 0.1678, 0.2606], ["O", 0.8446, 0.8852, 0.0241], ["Zr", 0.8182, 0.0527, 0.3875], ["Sc", 0.4752, 0.2398, 0.4787], ["O", 0.4924, 0.2344, 0.8952], ["O", 0.3541, 0.7308, 0.7142], ["O", 0.8315, 0.4494, 0.4294], ["Sc", 0.7591, 0.7723, 0.9103], ["Sc", 0.5792, 0.5851, 0.066], ["O", 0.6001, 0.4411, 0.9385], ["O", 0.9904, 0.0141, 0.4551], ["O", 0.0344, 0.232, 0.6734], ["O", 0.4235, 0.5175, 0.7956], ["O", 0.6152, 0.0796, 0.0396], ["O", 0.6249, 0.5039, 0.2222], ["O", 0.5025, 0.0228, 0.7994], ["Sc", 0.6051, 0.5515, 0.7863], ["Zr", 0.9232, 0.8938, 0.6202], ["O", 0.3463, 0.1416, 0.1201], ["O", 0.747, 0.7394, 0.3491], ["O", 0.2628, 0.6609, 0.0008], ["O", 0.1741, 0.5879, 0.246], ["O", 0.2875, 0.1124, 0.8726], ["O", 0.17, 0.9107, 0.0554], ["Sc", 0.368, 0.935, 0.3779], ["Zr", 0.6741, 0.265, 0.9805], ["Zr", 0.2114, 0.5058, 0.0853], ["O", 0.922, 0.4383, 0.6861], ["O", 0.9076, 0.9701, 0.2368], ["O", 0.1969, 0.479, 0.6785], ["O", 0.9776, 0.7069, 0.0546], ["Zr", 0.0364, 0.4525, 0.2905], ["O", 0.1662, 0.7838, 0.8195], ["Sc", 0.9222, 0.6155, 0.7347], ["Zr", 0.2451, 0.6018, 0.8138], ["O", 0.394, 0.4594, 0.0947], ["O", 0.2928, 0.0252, 0.6147], ["O", 0.0794, 0.7696, 0.5729], ["O", 0.2354, 0.8373, 0.2777], ["Zr", 0.0377, 0.8361, 0.9398], ["Sc", 0.1348, 0.1171, 0.5578], ["O", 0.3461, 0.3288, 0.3613], ["Zr", 0.2109, 0.8624, 0.659], ["Sc", 0.5608, 0.1006, 0.2249], ["Sc", 0.0803, 0.9613, 0.287], ["O", 0.0266, 0.4565, 0.0781], ["O", 0.2115, 0.0623, 0.3784], ["Sc", 0.6728, 0.7822, 0.5207], ["Zr", 0.1626, 0.7011, 0.401], ["O", 0.5687, 0.2792, 0.1507], ["Sc", 0.874, 0.7749, 0.193], ["O", 0.7941, 0.3816, 0.0787], ["O", 0.0581, 0.5666, 0.8415], ["Zr", 0.9275, 0.3307, 0.5403], ["Zr", 0.4385, 0.0701, 0.9724], ["O", 0.8193, 0.1988, 0.4968], ["O", 0.4466, 0.9254, 0.2067], ["O", 0.7583, 0.9421, 0.5206], ["Zr", 0.3256, 0.8102, 0.1074], ["Sc", 0.2387, 0.4103, 0.5184], ["O", 0.5907, 0.6205, 0.6131], ["O", 0.2344, 0.4298, 0.9131], ["Sc", 0.3887, 0.1434, 0.7135], ["O", 0.3112, 0.5744, 0.4685], ["O", 0.0064, 0.7765, 0.3321], ["O", 0.8522, 0.0313, 0.7108], ["Sc", 0.8771, 0.6304, 0.4183], ["Sc", 0.9703, 0.2761, 0.0908], ["Zr", 0.5068, 0.8391, 0.7948], ["Sc", 0.4793, 0.4009, 0.2494], ["Sc", 0.5929, 0.7931, 0.2461], ["Sc", 0.1527, 0.0921, 0.9916], ["O", 0.8973, 0.5715, 0.2378], ["O", 0.0959, 0.1275, 0.1674], ["O", 0.0514, 0.5544, 0.4457], ["O", 0.4091, 0.8861, 0.9596], ["Sc", 0.0817, 0.3847, 0.791], ["O", 0.0521, 0.2519, 0.9237], ["O", 0.6815, 0.8851, 0.7968], ["Zr", 0.2493, 0.2001, 0.2604], ["O", 0.5251, 0.851, 0.6146], ["O", 0.8383, 0.714, 0.5818], ["O", 0.0923, 0.3153, 0.4484], ["O", 0.9193, 0.7967, 0.7944], ["Sc", 0.922, 0.1466, 0.8278], ["O", 0.019, 0.014, 0.9075], ["O", 0.725, 0.6936, 0.0929], ["O", 0.5474, 0.1636, 0.6202], ["O", 0.5924, 0.3355, 0.3855], ["Zr", 0.4313, 0.6849, 0.5478], ["O", 0.5107, 0.774, 0.404], ["O", 0.1718, 0.3515, 0.199], ["Zr", 0.7422, 0.3624, 0.2773], ["O", 0.7359, 0.2076, 0.816], ["O", 0.0775, 0.9842, 0.6695], ["O", 0.6785, 0.9557, 0.2539], ["O", 0.292, 0.81, 0.4962], ["O", 0.7939, 0.5925, 0.8604], ["O", 0.4682, 0.6985, 0.1468]]}, "structure_after_r2scan": {"lattice_angstrom": [[11.161, 0.016, 0.043], [0.016, 11.232, -0.021], [0.043, -0.021, 10.915]], "sites_fractional": [["O", 0.9276, 0.3158, 0.2697], ["Sc", 0.7904, 0.0306, 0.1066], ["O", 0.343, 0.2786, 0.6075], ["O", 0.8453, 0.1716, 0.0135], ["Sc", 0.8801, 0.5517, 0.0482], ["Sc", 0.418, 0.3908, 0.9168], ["O", 0.5762, 0.6928, 0.8924], ["O", 0.4417, 0.1059, 0.3628], ["Sc", 0.6762, 0.0575, 0.7047], ["O", 0.7409, 0.1681, 0.2635], ["O", 0.8392, 0.8855, 0.0224], ["Zr", 0.8207, 0.0506, 0.3901], ["Sc", 0.4784, 0.2402, 0.4799], ["O", 0.4917, 0.2315, 0.8952], ["O", 0.3527, 0.7304, 0.716], ["O", 0.8177, 0.4457, 0.4379], ["Sc", 0.758, 0.7697, 0.9077], ["Sc", 0.5797, 0.5843, 0.0662], ["O", 0.6004, 0.4393, 0.9333], ["O", 0.9837, 0.0054, 0.4694], ["O", 0.0336, 0.2286, 0.6709], ["O", 0.4244, 0.5199, 0.7929], ["O", 0.6175, 0.0795, 0.0403], ["O", 0.6241, 0.5024, 0.2235], ["O", 0.513, 0.0186, 0.8008], ["Sc", 0.6046, 0.5536, 0.7833], ["Zr", 0.9217, 0.8901, 0.6229], ["O", 0.3394, 0.1433, 0.1142], ["O", 0.7463, 0.7456, 0.3517], ["O", 0.265, 0.6584, 0.0041], ["O", 0.172, 0.588, 0.2479], ["O", 0.2918, 0.101, 0.867], ["O", 0.1626, 0.9143, 0.0713], ["Sc", 0.3661, 0.9373, 0.3796], ["Zr", 0.674, 0.2655, 0.9763], ["Zr", 0.2157, 0.5018, 0.0875], ["O", 0.9256, 0.4372, 0.6893], ["O", 0.912, 0.975, 0.2353], ["O", 0.1965, 0.4795, 0.6791], ["O", 0.9728, 0.7097, 0.0552], ["Zr", 0.0385, 0.4574, 0.2921], ["O", 0.1663, 0.7846, 0.8272], ["Sc", 0.9254, 0.6151, 0.7335], ["Zr", 0.2446, 0.603, 0.8151], ["O", 0.3988, 0.4604, 0.0926], ["O", 0.2868, 0.026, 0.6062], ["O", 0.0788, 0.7676, 0.5797], ["O", 0.2457, 0.8329, 0.2768], ["Zr", 0.0332, 0.8407, 0.9428], ["Sc", 0.1186, 0.101, 0.5575], ["O", 0.3479, 0.3283, 0.3636], ["Zr", 0.2109, 0.8617, 0.6629], ["Sc", 0.5658, 0.1, 0.2273], ["Sc", 0.0923, 0.9561, 0.2555], ["O", 0.0284, 0.4575, 0.0814], ["O", 0.2039, 0.057, 0.3703], ["Sc", 0.6675, 0.7898, 0.528], ["Zr", 0.1552, 0.7044, 0.4015], ["O", 0.5722, 0.2777, 0.1514], ["Sc", 0.8713, 0.7791, 0.1974], ["O", 0.7949, 0.3842, 0.0768], ["O", 0.0585, 0.5661, 0.8444], ["Zr", 0.93, 0.3319, 0.5395], ["Zr", 0.4417, 0.0676, 0.973], ["O", 0.8276, 0.196, 0.5001], ["O", 0.4504, 0.9294, 0.2026], ["O", 0.7521, 0.9484, 0.5287], ["Zr", 0.3292, 0.807, 0.1061], ["Sc", 0.2501, 0.4082, 0.521], ["O", 0.5875, 0.6309, 0.613], ["O", 0.236, 0.4293, 0.9129], ["Sc", 0.3924, 0.1339, 0.7083], ["O", 0.3085, 0.5749, 0.4677], ["O", 0.0155, 0.7862, 0.3192], ["O", 0.8542, 0.0236, 0.7226], ["Sc", 0.8587, 0.6192, 0.4216], ["Sc", 0.9725, 0.2779, 0.0924], ["Zr", 0.5052, 0.8358, 0.7913], ["Sc", 0.4809, 0.399, 0.2492], ["Sc", 0.595, 0.7969, 0.2423], ["Sc", 0.1559, 0.0976, 0.9891], ["O", 0.8922, 0.5715, 0.2403], ["O", 0.0952, 0.136, 0.1642], ["O", 0.0353, 0.5652, 0.446], ["O", 0.4063, 0.8857, 0.9554], ["Sc", 0.083, 0.3863, 0.7916], ["O", 0.0561, 0.2518, 0.9234], ["O", 0.6825, 0.8657, 0.7723], ["Zr", 0.2505, 0.2001, 0.2622], ["O", 0.5096, 0.8581, 0.6078], ["O", 0.8361, 0.716, 0.5834], ["O", 0.0966, 0.3294, 0.449], ["O", 0.9207, 0.7927, 0.7986], ["Sc", 0.9214, 0.1472, 0.8285], ["O", 0.0174, 0.0176, 0.9164], ["O", 0.7211, 0.6968, 0.0958], ["O", 0.5515, 0.1461, 0.6096], ["O", 0.5931, 0.3359, 0.3874], ["Zr", 0.427, 0.6878, 0.5416], ["O", 0.5105, 0.7751, 0.4006], ["O", 0.1767, 0.3536, 0.2012], ["Zr", 0.742, 0.3615, 0.276], ["O", 0.7354, 0.2044, 0.8118], ["O", 0.0763, 0.9784, 0.6814], ["O", 0.6827, 0.9578, 0.2563], ["O", 0.288, 0.8098, 0.4964], ["O", 0.7941, 0.5933, 0.8603], ["O", 0.4698, 0.6999, 0.147]]}, "run_times": ["r²SCAN and HSE06 on the channel's crystal in our DFT code (8 atoms): 26 s on 16 vCPUs (Intel Xeon).", "melt, quench and vibrations of the glass with PET-MAD, 6 runs (108 atoms): 1,836 to 2,384 s each on 4 vCPUs (AMD EPYC).", "r²SCAN relaxation of the glass in our DFT code, 6 runs (108 atoms): 117 to 609 s each on 16 vCPUs (AMD EPYC, Intel Xeon).", "levels of the glass in our DFT code, once with HSE06 and twice with dielectric-dependent PBE0, 6 runs (108 atoms): 247 to 283 s each on 16 vCPUs (AMD EPYC).", "melt and quench of the insulator on the channel with PET-MAD, 10 runs (220 atoms): 997 to 1,579 s each on 16 vCPUs (AMD EPYC).", "r²SCAN relaxation of the stack in our DFT code, 10 runs (220 atoms): 108 to 362 s each on 16 vCPUs (AMD EPYC, Intel Xeon)."]}